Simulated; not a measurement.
{"formula": "Y2ScSe4", "space_group": "Imma", "property": "orbital make-up of the electronic states", "method": {"name": "r²SCAN+rVV10, with Löwdin's projections of the states", "program": "our DFT code", "known_error": "In our tests on 61 crystals, our DFT code and VASP agreed within 0.05 eV on a centre and 1 point on a share nine times in ten, but another choice of orbitals often changes a share by 10 to 60% of itself, and typically moves a centre by 0.1 eV, or by 0.3 for an early metal's d and 0.7 for a metal's p."}, "notes": ["Our DFT code projects the states on free atoms' orbitals, made orthogonal by Löwdin's method, and our own script averages over energy, so counts and shares are approximate.", "A shell's centre is the mean energy of the middle 80% of its filled states, over all its element's atoms, and its marks are the means around their 10% and 90% points. Its count includes its share of the bonds, so a formally empty shell has one too.", "Energies are from the Fermi level, and states are counted down to −17 eV. A shell may have gaps between its marks, so its centre is a mean and needn't be a level. Weight in a distant band can pull a mark far out, and the centre too.", "Densities of states are of both spins, and are converged to about 5%, except beside narrow peaks and in dips. Those at the Fermi level are averaged over about 0.1 eV, so beside a steep edge they take in its tail.", "The rest of the states lies in shells that aren't named, such as most elements' outer s, or in no orbital, as between the atoms. Most metals' empty p shells aren't projected on, so their neighbours' counts and shares take in part of that weight.", "The d shells of Y and Sc are wide enough to take in part of the neighbours' states, so their weight in the filled states and at the Fermi level can be too high.", "These states are calculated without spin–orbit coupling, which would split Se 4p."], "structure": {"cell": {"a": 7.921, "b": 7.986, "c": 11.057}, "sites": [["Y", "4a", 0, 0, 0], ["Y", "4c", 0.25, 0.25, 0.25], ["Sc", "4d", 0.25, 0.25, 0.75], ["Se", "8h", 0, 0.0095, 0.7416], ["Se", "8i", 0.2458, 0.25, 0.5054]], "relaxed_in": "r²SCAN+rVV10", "starting_structure": "a calculated one from the Alexandria database"}, "values": {"filled_shells": {"Y 4d": {"electrons_per_atom": 2.0, "centre_eV": null, "lower_mark_eV": null, "upper_mark_eV": -1.2}, "Sc 3d": {"electrons_per_atom": 1.8, "centre_eV": null, "lower_mark_eV": null, "upper_mark_eV": -0.3}, "Se 4p": {"electrons_per_atom": 4.7, "centre_eV": -4.0, "lower_mark_eV": -5.4, "upper_mark_eV": -2.6}}, "states_at_the_fermi_level_per_eV_per_atom": 0.28, "mean_states_per_eV_per_atom_in_ranges_from_the_fermi_level": {"−1.5 to 0 eV": 0.095, "−0.3 to 0 eV": 0.23, "0 to 0.3 eV": 0.33, "0 to 1.5 eV": 0.63}, "shares_at_the_fermi_level_percent": {"Sc 3d": 43, "Y 4d": 43, "Se 4p": 10, "the rest": 5}, "states_at_the_fermi_level_per_eV_per_atom_of_its_element": {"Y 4d": 0.42, "Sc 3d": 0.85, "Se 4p": 0.048}}, "ground_state": {"method": "r²SCAN+rVV10", "program": "our DFT code", "energy_above_hull_meV_per_atom": 21, "magnetic_order": "none"}, "notes_on_the_results": {"notes": ["Part of Y 4d lies far down, among the s bands, which pull its lower mark down to −11.9 eV, and can pull its centre too, which comes out at −4.46 eV, so neither is given as a value.", "Part of Sc 3d lies far down, among the s bands, which pull its lower mark down to −8.6 eV, and can pull its centre too, which comes out at −3.52 eV, so neither is given as a value.", "Within 1.5 eV of the Fermi level the density of states, per eV and atom and averaged over about 0.1 eV, is highest (1.22) at the upper end of that range. Unaveraged, it is under 0.002, as in a gap or a very light band, from about −1.73 to −1.08 eV."]}, "run_times": {"this_property": ["Our DFT code, r²SCAN+rVV10 single point with density of states (14 atoms, 7×7×7 k-mesh, 12×12×12 k-mesh for the density of states): 86 s on 16 vCPUs (AMD EPYC)."]}}